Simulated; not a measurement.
{"formula": "TaTeSe", "space_group": "P2_1/m", "property": "band gap", "method": {"name": "HSE06, without phonons or spin–orbit coupling", "program": "dft", "known_error": "In our tests HSE06 closed several narrow gaps, of up to 0.3 eV, and an optical one of 0.75 eV. A zero can also be false where the real crystal has a lower symmetry."}, "notes": ["The calculation keeps the crystal's symmetry, so it could miss a gap that needs orbitals or charges to order, or atoms to pair."], "structure": {"cell": {"a": 6.218, "b": 3.598, "c": 6.709, "beta": 91.34}, "sites": [["Ta", "2e", 0.2332, 0.25, 0.0032], ["Te", "2e", 0.5903, 0.25, 0.2676], ["Se", "2e", 0.9085, 0.25, 0.7565]], "relaxed_in": "r²SCAN+rVV10", "starting_structure": "a calculated one from the Alexandria database"}, "values": {"band_gap_eV": 0.0, "band_gap_with_spin_orbit_eV": null}, "ground_state": {"method": "r²SCAN+rVV10", "program": "dft", "energy_above_hull_meV_per_atom": 47, "band_gap_eV": 0.0, "band_gap_with_spin_orbit_eV": 0.0, "magnetic_order": "none"}, "notes_on_the_results": {"notes": ["HSE06 with spin–orbit coupling wasn't run, since so plain a metal would have no gap with it either."]}, "run_times": {"this_property": ["HSE06 single point with band energies (6 atoms, 96 k-points, bands at 8 k-points): 21 s on 16 vCPUs (AMD EPYC).", "HSE06 single point (6 atoms, 96 k-points): 14 s on 16 vCPUs (AMD EPYC).", "Together these used 9.3 vCPU-minutes."]}}